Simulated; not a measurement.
{"formula": "BaAg2SnTe3Se", "space_group": "P1", "property": "Raman spectrum", "method": {"name": "harmonic modes at Γ, from force constants by displacements in r²SCAN+rVV10, and Born charges and Raman tensors by perturbation theory in r²SCAN, with Placzek's formula for a powder's areas at 532 nm and 300 K, off resonance", "program": "The DFT code, with our own scripts for the modes, their symmetries and their areas", "known_error": "In our tests on 40 insulators, half of 110 measured Raman lines were met within 1.4%, and nine in ten within 7%."}, "notes": ["Strongest means of largest area. Widths aren't calculated, and a narrow line may stand taller.", "Only a few kinds of bond are examined in naming a mode's motion, so it may also stretch others.", "Stability away from Γ wasn't calculated.", "The values leave out spin–orbit coupling.", "The remaining notes are on the crystal's structure and ground state.", "r²SCAN+rVV10 puts Cu's and Ag's filled d levels too high, so such a compound's gap is typically 0.6 to 1.1 eV too narrow, and can close."], "caution": "Some of these results are doubtful; see the notes after them.", "values": {"lines_allowed_by_symmetry": 21, "strongest_line_cm-1": null, "strongest_line_percent_of_area": null, "strongest_line_efficiency_1e-9_per_cm_per_sr": null, "total_efficiency_1e-9_per_cm_per_sr": null, "lines": [{"frequency_cm-1": 28, "symmetry": "A", "area_percent_of_strongest": null, "kinetic_energy_and_motion": "Ag 46%, Ba 26%, Te 19%"}, {"frequency_cm-1": 32, "symmetry": "A", "area_percent_of_strongest": null, "kinetic_energy_and_motion": "Ag 59%, Te 23%"}, {"frequency_cm-1": 36, "symmetry": "A", "area_percent_of_strongest": null, "kinetic_energy_and_motion": "Ag 37%, Te 35%, Ba 19%"}, {"frequency_cm-1": 44, "symmetry": "A", "area_percent_of_strongest": null, "kinetic_energy_and_motion": "Ag 58%, Te 27%"}, {"frequency_cm-1": 56, "symmetry": "A", "area_percent_of_strongest": null, "kinetic_energy_and_motion": "Te 39%, Ba 35%, Sn 20%"}, {"frequency_cm-1": 59, "symmetry": "A", "area_percent_of_strongest": null, "kinetic_energy_and_motion": "Ag 45%, Te 25%"}, {"frequency_cm-1": 72, "symmetry": "A", "area_percent_of_strongest": null, "kinetic_energy_and_motion": "Ag 46%, Te 26%"}, {"frequency_cm-1": 75, "symmetry": "A", "area_percent_of_strongest": null, "kinetic_energy_and_motion": "Ag 48%, Sn 16%"}, {"frequency_cm-1": 82, "symmetry": "A", "area_percent_of_strongest": null, "kinetic_energy_and_motion": "Te 46%, Ag 22%, Se 19%"}, {"frequency_cm-1": 85, "symmetry": "A", "area_percent_of_strongest": null, "kinetic_energy_and_motion": "Te 45%, Ag 21%, Se 21%"}, {"frequency_cm-1": 89, "symmetry": "A", "area_percent_of_strongest": null, "kinetic_energy_and_motion": "Te 57%, Ba 36%"}, {"frequency_cm-1": 94, "symmetry": "A", "area_percent_of_strongest": null, "kinetic_energy_and_motion": "Ba 32%, Te 31%, Se 30%"}, {"frequency_cm-1": 109, "symmetry": "A", "area_percent_of_strongest": null, "kinetic_energy_and_motion": "Te 84%"}, {"frequency_cm-1": 110, "symmetry": "A", "area_percent_of_strongest": null, "kinetic_energy_and_motion": "Te 49%, Ba 38%"}, {"frequency_cm-1": 124, "symmetry": "A", "area_percent_of_strongest": null, "kinetic_energy_and_motion": "Se 41%, Te 40%, Ag 18%"}, {"frequency_cm-1": 138, "symmetry": "A", "area_percent_of_strongest": null, "kinetic_energy_and_motion": "Te 62%, Se 15%"}, {"frequency_cm-1": 155, "symmetry": "A", "area_percent_of_strongest": null, "kinetic_energy_and_motion": "Te 51%, Ag 42%"}, {"frequency_cm-1": 174, "symmetry": "A", "area_percent_of_strongest": null, "kinetic_energy_and_motion": "Ag 47%, Se 37%; stretches Ag–Se"}, {"frequency_cm-1": 181, "symmetry": "A", "area_percent_of_strongest": null, "kinetic_energy_and_motion": "Sn 53%, Te 46%"}, {"frequency_cm-1": 191, "symmetry": "A", "area_percent_of_strongest": null, "kinetic_energy_and_motion": "Sn 50%, Te 45%"}, {"frequency_cm-1": 222, "symmetry": "A", "area_percent_of_strongest": null, "kinetic_energy_and_motion": "Se 54%, Sn 41%; stretches Sn–Se"}], "optical_modes_by_where_symmetry_allows_them": {"Raman and infrared": "21A"}, "mean_electronic_permittivity": null}, "structure": {"cell": {"a": 6.913, "b": 6.9, "c": 6.987, "alpha": 109.08, "beta": 115.9, "gamma": 102.51}, "sites": [["Ag", "1a", 0, 0, 0], ["Ag", "1a", 0.3768, 0.4158, 0.1493], ["Ba", "1a", 0.1834, 0.7509, 0.5073], ["Sn", "1a", 0.7131, 0.2148, 0.5096], ["Te", "1a", 0.1007, 0.5967, 0.916], ["Te", "1a", 0.3176, 0.267, 0.4892], ["Te", "1a", 0.6687, 0.2114, 0.0964], ["Se", "1a", 0.7298, 0.8581, 0.5378]], "relaxed_in": "r²SCAN+rVV10", "starting_structure": "a calculated one from the Open Quantum Materials Database"}, "ground_state": {"method": "r²SCAN+rVV10", "program": "dft", "energy_above_hull_meV_per_atom": 40, "magnetic_order": "none"}, "notes_on_the_results": {"notes": ["In r²SCAN+rVV10 the crystal has almost no gap, so any laser would be in resonance.", "In r²SCAN+rVV10 the least direct gap is only 0.23 eV, under our limit of 0.3 eV, below which the response to a field may not be converged.", "In r²SCAN+rVV10 the least direct gap is only 0.23 eV, under our limit of 0.7 eV, below which a response of third order depends strongly on the gap, and may not be converged. So the lines' areas, the permittivity and any longitudinal frequency are unsettled, and nothing that rests on them counts as a value.", "Its lines under 50 cm⁻¹ aren't counted among the strongest, in the shares or in the efficiencies. They lie close to the laser's own line, and their areas go nearly as the inverse square of an unsure frequency. As calculated, and in percent of the strongest line above 50 cm⁻¹, those areas are 2 at 28, 13 at 32, 5 at 36 and 8 at 44 cm⁻¹.", "By the unsettled areas, the line of largest area above 50 cm⁻¹, at 138 cm⁻¹ and of symmetry A, has an efficiency of 68690 × 10⁻⁹ per cm and steradian, and 57% of the area of all the transverse lines above 50 cm⁻¹. Together, they have 121203 × 10⁻⁹ per cm and steradian.", "In the vibration at 138 cm⁻¹, with the largest move of an atom taken as 0.1 Å, the first-order changes of length include +0.03 Å for Sn–Se (2.56 Å long), −0.07 to +0.01 Å for Ag–Se (2.60 to 2.86 Å long, and changing most at 2.86), −0.10 to +0.13 Å for Ag–Te (2.73 to 3.16 Å long, and changing most at 2.74), +0.08 to +0.10 Å for Sn–Te (2.75 to 2.78 Å long, and changing most at 2.78), −0.04 to +0.01 Å for Ba–Se (3.45 to 3.58 Å long, and changing most at 3.45) and −0.06 to +0.02 Å for Ba–Te (3.54 to 3.65 Å long, and changing most at 3.63).", "For the three strongest lines above 50 cm⁻¹ by the unsettled areas, the sites with at least 15% of the kinetic energy are: Te1 (29%), Te2 (18%), Se (15%) and Te3 (15%) in the A line at 138 cm⁻¹; Ag2 (42%) and Te1 (29%) in the A line at 155 cm⁻¹; Se (19%), Te1 (16%) and Te3 (15%) in the A line at 82 cm⁻¹. An element's sites are numbered in the structure's order.", "With a least direct gap of only 0.23 eV in r²SCAN+rVV10, the Raman strengths are rough, and in our test a gap of 1.2 eV gave ZnO the wrong strongest line. They grow fast as a gap narrows, so any error in the gap shows in them, and a laser of 2.33 eV that is near the real gap, or above it, gives other strengths, by resonance.", "Polar modes are given at their transverse frequencies, with only the Raman area that is scattered within about 15 cm⁻¹ of those. Their longitudinal and oblique waves scatter at other frequencies, up to 230 cm⁻¹, and are left out of the lines, the total and the shares.", "The remaining notes are on the crystal's structure and ground state.", "The crystal's relaxation moved far from the starting structure."]}, "run_times": {"this_property": ["r²SCAN+rVV10 finite-difference Γ-point phonons with their ground state, 2 runs (8 atoms): 6.6 min (180 k-points) and 44 min (648 k-points) on 16 vCPUs.", "r²SCAN DFPT permittivity and Born charges with their ground state (8 atoms, 180 k-points, further k-points of its own for the field's response): 3.6 min on 16 vCPUs (Intel Xeon).", "r²SCAN DFPT Raman tensors and χ⁽²⁾ with their ground state (8 atoms, 4×4×4 k-mesh, 7×7×7 k-mesh for the density and further k-points of its own for the field's response): 50 min on 16 vCPUs (Intel Xeon).", "Together these used 28 vCPU-hours."]}}